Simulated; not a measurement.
{"material": "β-Al₀.₇₅Ga₁.₂₅O₃/β-Al₀.₂₅In₀.₂₅Ga₁.₅O₃ on β-Al₀.₂₅In₀.₂₅Ga₁.₅O₃(010)", "family": "junctions of β-Ga₂O₃'s alloys", "design": {"substrate": "beta-Al0.25In0.25Ga1.5O3", "face": "010", "first": "beta-Al0.75Ga1.25O3", "second": "beta-Al0.25In0.25Ga1.5O3"}, "junction": "β-Al₀.₇₅Ga₁.₂₅O₃/β-Al₀.₂₅In₀.₂₅Ga₁.₅O₃ on β-Al₀.₂₅In₀.₂₅Ga₁.₅O₃(010)", "structure": "β-gallia", "substrate": "β-Al₀.₂₅In₀.₂₅Ga₁.₅O₃", "face": "(010)", "method": {"program": "dft", "version": "0.2.0 for most permittivities and relaxations of superlattices", "settings": "PAW at 520 eV. Each layer is relaxed in r²SCAN as a strained bulk crystal. Its band edges are those of a dielectric-dependent hybrid, which is PBE0 with its share of exact exchange set once to the inverse of the layer's electronic permittivity in r²SCAN. r²SCAN adds the shifts from a finer k-mesh and from spin–orbit coupling. The potentials at the atoms of an r²SCAN superlattice line up the two layers, whose middles are held while the interfaces relax, and the barriers are the mean of its two interfaces'."}, "check_against_measurements": {"summary": "The barrier for electrons was compared with 10 measured junctions of β-(Al,Ga)₂O₃ on β-Ga₂O₃ (Bhuiyan et al., 2020, 2021 and 2023; Wakabayashi et al., 2018), each a valence offset from photoemission plus measured gaps, with up to 52% Al, which was rounded to eighths. Its mean error was 0.07 eV in a value and 0.12 eV in a change between two junctions, but nine of the ten come from one laboratory and are uncertain by 0.15 to 0.2 eV, and four are on (100), which isn't offered here since its calculated value depends by up to 0.2 eV on where the alloy's cell is cut. The barrier for holes, on which the type of alignment rests, failed its check, and the face's effect, alloys with In or more Al, other substrates and the gaps are unchecked.", "properties": {"barrier for electrons": {"bar": "met", "least_change_taken_as_resolved": "0.2 eV"}}, "failed": {"barrier for holes": "an error in a change of 0.133 eV, against a bar of 0.06 and 0.125 for predicting no change"}}, "warnings": "An alloy is one small ordered cell, the interfaces are undoped, and the atoms don't vibrate. Whether a layer could be grown, or would relax its strain, separate or take another structure, is untested.", "definitions": "The barrier for electrons is the second layer's conduction edge less the first's, and that for holes is the first's valence edge less the second's. Of the four methods, the last is the result, and the only one that the check against measurements speaks of. The substrate only sets the lattice in the plane. Strain is positive under tension, against a lattice that in an alloy is interpolated linearly between calculated ones.", "barriers_from_the_first_layer_into_the_second_eV": {"r²SCAN": {"electrons": -0.65, "holes": 0.167}, "HSE06": {"electrons": -0.641, "holes": 0.131}, "dielectric-dependent hybrid": {"electrons": -0.712, "holes": 0.009}, "that hybrid with spin–orbit coupling": {"electrons": -0.711, "holes": 0.009}}, "calculated_alignment": "between straddling and staggered, as one barrier is under 0.1 eV", "layers": [{"material": "β-Al₀.₇₅Ga₁.₂₅O₃", "is_an_ordered_model_of_an_alloy": true, "strains_along_the_cell_vectors_in_the_plane_percent": [1.74, 2.43], "principal_strains_in_the_plane_percent": [1.59, 2.82], "strain_along_the_growth_percent": -1.69, "mean_bonds_A": {"Al–O": 1.95, "Ga–O": 2.005, "Ga–O in tetrahedra": 1.857}, "electronic_permittivity_r2scan": 3.49, "share_of_exact_exchange": 0.287, "orbitals_of_the_edges_r2scan": {"valence": {"O 2p": 0.984, "Ga 4p": 0.006}, "conduction": {"O 2s": 0.298, "O 2p": 0.055, "Al 3s": 0.13, "Ga 4s": 0.494, "Ga 4p": 0.021}}, "gap_eV": {"r²SCAN": 3.389, "HSE06": 4.533, "dielectric-dependent hybrid": 5.646, "that hybrid with spin–orbit coupling": 5.647}, "structure_before_relaxing_A": {"symbols": ["O", "O", "O", "O", "O", "O", "O", "O", "O", "O", "O", "O", "Al", "Al", "Al", "Ga", "Ga", "Ga", "Ga", "Ga"], "cell": [[5.838, 0.0, 0.0], [-2.859369, 12.045265, 0.0], [0.0, 0.0, 2.952113]], "positions": [[0.170384, 1.987469, 0.0], [2.792123, 2.083831, 0.0], [0.082119, 5.974451, 0.0], [2.896512, 6.070814, 0.0], [0.186507, 9.961434, 0.0], [2.808247, 10.057796, 0.0], [4.326197, 0.048181, 1.476056], [1.616192, 3.938802, 1.476056], [4.237931, 4.035164, 1.476056], [-1.259301, 8.010101, 1.476056], [1.362438, 8.106463, 1.476056], [-1.347566, 11.997084, 1.476056], [3.032682, 4.09539, 0.0], [-0.054052, 7.949875, 0.0], [1.375633, 1.927242, 1.476056], [1.602998, 10.118023, 1.476056], [4.383867, 1.084074, 0.0], [-1.405236, 10.961191, 0.0], [0.024449, 4.938559, 1.476056], [2.954182, 7.106706, 1.476056]]}, "structure_after_relaxing_A": {"symbols": ["O", "O", "O", "O", "O", "O", "O", "O", "O", "O", "O", "O", "Al", "Al", "Al", "Ga", "Ga", "Ga", "Ga", "Ga"], "cell": [[5.838, 0.0, 0.0], [-2.859369, 12.045265, 0.0], [0.0, 0.0, 2.9406]], "positions": [[0.235511, 1.975868, -0.0], [2.788943, 2.141095, 0.0], [0.075136, 6.007891, 0.0], [2.885725, 5.98864, -0.0], [0.145786, 9.901797, -0.0], [2.822203, 10.083708, 0.0], [4.32932, 0.059122, 1.4703], [1.619408, 3.908327, 1.4703], [4.184852, 4.063749, 1.4703], [-1.222466, 7.927477, 1.4703], [1.33482, 8.076292, 1.4703], [-1.329537, 12.08941, 1.4703], [2.99156, 4.107048, 0.0], [-0.037583, 7.900254, -0.0], [1.422855, 1.943523, 1.4703], [1.568611, 10.133006, 1.4703], [4.411543, 1.155137, 0.0], [-1.401276, 10.989836, 0.0], [0.001545, 4.910026, 1.4703], [2.95935, 7.090445, 1.4703]]}}, {"material": "β-Al₀.₂₅In₀.₂₅Ga₁.₅O₃", "is_an_ordered_model_of_an_alloy": true, "strains_along_the_cell_vectors_in_the_plane_percent": [0.0, 0.0], "principal_strains_in_the_plane_percent": [0.0, 0.0], "strain_along_the_growth_percent": -0.11, "mean_bonds_A": {"In–O": 2.138, "Ga–O": 2.009, "Al–O": 1.953, "Ga–O in tetrahedra": 1.846}, "electronic_permittivity_r2scan": 3.7, "share_of_exact_exchange": 0.27, "orbitals_of_the_edges_r2scan": {"valence": {"O 2p": 0.985, "Ga 3d": 0.011}, "conduction": {"O 2s": 0.303, "O 2p": 0.037, "In 5s": 0.122, "Ga 4s": 0.486, "Ga 4p": 0.013, "Al 3s": 0.038}}, "gap_eV": {"r²SCAN": 2.907, "HSE06": 4.023, "dielectric-dependent hybrid": 4.943, "that hybrid with spin–orbit coupling": 4.944}, "structure_before_relaxing_A": {"symbols": ["O", "O", "O", "O", "O", "O", "O", "O", "O", "O", "O", "O", "In", "Ga", "Ga", "Al", "Ga", "Ga", "Ga", "Ga"], "cell": [[5.838, 0.0, 0.0], [-2.859369, 12.045265, 0.0], [0.0, 0.0, 3.07]], "positions": [[0.170384, 1.987469, 0.0], [2.792123, 2.083831, 0.0], [0.082119, 5.974451, 0.0], [2.896512, 6.070814, 0.0], [0.186507, 9.961434, 0.0], [2.808247, 10.057796, 0.0], [4.326197, 0.048181, 1.535], [1.616192, 3.938802, 1.535], [4.237931, 4.035164, 1.535], [-1.259301, 8.010101, 1.535], [1.362438, 8.106463, 1.535], [-1.347566, 11.997084, 1.535], [3.032682, 4.09539, 0.0], [-0.054052, 7.949875, 0.0], [1.375633, 1.927242, 1.535], [1.602998, 10.118023, 1.535], [4.383867, 1.084074, 0.0], [-1.405236, 10.961191, 0.0], [0.024449, 4.938559, 1.535], [2.954182, 7.106706, 1.535]]}, "structure_after_relaxing_A": {"symbols": ["O", "O", "O", "O", "O", "O", "O", "O", "O", "O", "O", "O", "In", "Ga", "Ga", "Al", "Ga", "Ga", "Ga", "Ga"], "cell": [[5.838, 0.0, 0.0], [-2.859369, 12.045265, 0.0], [0.0, 0.0, 3.066602]], "positions": [[0.116045, 1.82715, 0.0], [2.734775, 1.92973, 0.0], [0.149248, 6.06958, 0.0], [2.947449, 6.262261, 0.0], [0.217657, 9.993503, 0.0], [2.738168, 10.078665, 0.0], [4.30809, -0.066874, 1.533301], [1.507021, 3.863717, 1.533301], [4.409213, 4.040103, 1.533301], [-1.200898, 8.090508, 1.533301], [1.393173, 8.232829, 1.533301], [-1.392263, 11.906532, 1.533301], [3.017743, 4.115413, 0.0], [0.001959, 8.01616, 0.0], [1.304704, 1.792245, 1.533301], [1.579164, 10.138457, 1.533301], [4.330613, 0.953373, 0.0], [-1.44043, 10.889695, 0.0], [0.070753, 5.041457, 1.533301], [2.994123, 7.278145, 1.533301]]}}], "superlattice": {"thicknesses_A": {"β-Al₀.₂₅In₀.₂₅Ga₁.₅O₃": 10.7, "β-Al₀.₇₅Ga₁.₂₅O₃": 10.3}, "atoms_held": [2, 5, 9, 12, 16, 19, 22, 25, 29, 32, 36, 39, 44, 47, 50, 53, 58, 61, 64, 67, 71, 74, 78, 81, 85, 88, 93, 96, 100, 103, 107, 110, 113, 116, 121, 124, 127, 130, 135, 138], "structure_before_relaxing_A": {"symbols": ["O", "O", "O", "O", "O", "O", "O", "O", "O", "O", "O", "O", "O", "O", "O", "O", "O", "O", "O", "O", "O", "O", "O", "O", "O", "O", "O", "O", "O", "O", "O", "O", "O", "O", "O", "O", "O", "O", "O", "O", "O", "O", "In", "In", "In", "In", "Ga", "Ga", "Ga", "Ga", "Ga", "Ga", "Al", "Al", "Al", "Al", "Ga", "Ga", "Ga", "Ga", "Ga", "Ga", "Ga", "Ga", "Ga", "Ga", "Ga", "Ga", "Ga", "Ga", "O", "O", "O", "O", "O", "O", "O", "O", "O", "O", "O", "O", "O", "O", "O", "O", "O", "O", "O", "O", "O", "O", "O", "O", "O", "O", "O", "O", "O", "O", "O", "O", "O", "O", "O", "O", "O", "O", "O", "O", "O", "O", "Al", "Al", "Al", "Al", "Al", "Al", "Al", "Al", "Al", "Al", "Al", "Ga", "Ga", "Ga", "Ga", "Ga", "Ga", "Ga", "Ga", "Ga", "Ga", "Ga", "Ga", "Ga", "Ga", "Ga", "Ga", "Ga"], "cell": [[5.838, 0.0, 0.0], [-2.859369, 12.045265, 0.0], [0.0, 0.0, 21.025207]], "positions": [[0.116045, 1.82715, 0.0], [0.116045, 1.82715, 3.066602], [0.116045, 1.82715, 6.133204], [0.116045, 1.82715, 9.199806], [2.734775, 1.92973, 3.066602], [2.734775, 1.92973, 6.133204], [2.734775, 1.92973, 9.199806], [0.149248, 6.06958, 0.0], [0.149248, 6.06958, 3.066602], [0.149248, 6.06958, 6.133204], [0.149248, 6.06958, 9.199806], [2.947449, 6.262261, 3.066602], [2.947449, 6.262261, 6.133204], [2.947449, 6.262261, 9.199806], [0.217657, 9.993503, 0.0], [0.217657, 9.993503, 3.066602], [0.217657, 9.993503, 6.133204], [0.217657, 9.993503, 9.199806], [2.738168, 10.078665, 3.066602], [2.738168, 10.078665, 6.133204], [2.738168, 10.078665, 9.199806], [1.448721, 11.978391, 1.533301], [1.448721, 11.978391, 4.599903], [1.448721, 11.978391, 7.666505], [1.507021, 3.863717, 1.533301], [1.507021, 3.863717, 4.599903], [1.507021, 3.863717, 7.666505], [1.507021, 3.863717, 10.733107], [4.409213, 4.040103, 1.533301], [4.409213, 4.040103, 4.599903], [4.409213, 4.040103, 7.666505], [-1.200898, 8.090508, 1.533301], [-1.200898, 8.090508, 4.599903], [-1.200898, 8.090508, 7.666505], [-1.200898, 8.090508, 10.733107], [1.393173, 8.232829, 1.533301], [1.393173, 8.232829, 4.599903], [1.393173, 8.232829, 7.666505], [-1.392263, 11.906532, 1.533301], [-1.392263, 11.906532, 4.599903], [-1.392263, 11.906532, 7.666505], [-1.392263, 11.906532, 10.733107], [3.017743, 4.115413, 0.0], [3.017743, 4.115413, 3.066602], [3.017743, 4.115413, 6.133204], [3.017743, 4.115413, 9.199806], [0.001959, 8.01616, 3.066602], [0.001959, 8.01616, 6.133204], [0.001959, 8.01616, 9.199806], [1.304704, 1.792245, 1.533301], [1.304704, 1.792245, 4.599903], [1.304704, 1.792245, 7.666505], [1.579164, 10.138457, 1.533301], [1.579164, 10.138457, 4.599903], [1.579164, 10.138457, 7.666505], [1.579164, 10.138457, 10.733107], [4.330613, 0.953373, 0.0], [4.330613, 0.953373, 3.066602], [4.330613, 0.953373, 6.133204], [4.330613, 0.953373, 9.199806], [-1.44043, 10.889695, 3.066602], [-1.44043, 10.889695, 6.133204], [-1.44043, 10.889695, 9.199806], [0.070753, 5.041457, 1.533301], [0.070753, 5.041457, 4.599903], [0.070753, 5.041457, 7.666505], [2.994123, 7.278145, 1.533301], [2.994123, 7.278145, 4.599903], [2.994123, 7.278145, 7.666505], [2.994123, 7.278145, 10.733107], [0.235511, 1.975868, 12.203407], [0.235511, 1.975868, 15.144007], [0.235511, 1.975868, 18.084607], [2.788943, 2.141095, 12.203407], [2.788943, 2.141095, 15.144007], [2.788943, 2.141095, 18.084607], [2.788943, 2.141095, -0.0], [0.075136, 6.007891, 12.203407], [0.075136, 6.007891, 15.144007], [0.075136, 6.007891, 18.084607], [2.885725, 5.98864, 12.203407], [2.885725, 5.98864, 15.144007], [2.885725, 5.98864, 18.084607], [2.885725, 5.98864, -0.0], [0.145786, 9.901797, 12.203407], [0.145786, 9.901797, 15.144007], [0.145786, 9.901797, 18.084607], [2.822203, 10.083708, 12.203407], [2.822203, 10.083708, 15.144007], [2.822203, 10.083708, 18.084607], [2.822203, 10.083708, -0.0], [4.32932, 0.059122, 10.733107], [4.32932, 0.059122, 13.673707], [4.32932, 0.059122, 16.614307], [4.32932, 0.059122, 19.554907], [1.619408, 3.908327, 13.673707], [1.619408, 3.908327, 16.614307], [1.619408, 3.908327, 19.554907], [4.184852, 4.063749, 10.733107], [4.184852, 4.063749, 13.673707], [4.184852, 4.063749, 16.614307], [4.184852, 4.063749, 19.554907], [-1.222466, 7.927477, 13.673707], [-1.222466, 7.927477, 16.614307], [-1.222466, 7.927477, 19.554907], [1.33482, 8.076292, 10.733107], [1.33482, 8.076292, 13.673707], [1.33482, 8.076292, 16.614307], [1.33482, 8.076292, 19.554907], [1.529832, 0.044145, 13.673707], [1.529832, 0.044145, 16.614307], [1.529832, 0.044145, 19.554907], [2.99156, 4.107048, 12.203407], [2.99156, 4.107048, 15.144007], [2.99156, 4.107048, 18.084607], [-0.037583, 7.900254, 12.203407], [-0.037583, 7.900254, 15.144007], [-0.037583, 7.900254, 18.084607], [-0.037583, 7.900254, -0.0], [1.422855, 1.943523, 10.733107], [1.422855, 1.943523, 13.673707], [1.422855, 1.943523, 16.614307], [1.422855, 1.943523, 19.554907], [1.568611, 10.133006, 13.673707], [1.568611, 10.133006, 16.614307], [1.568611, 10.133006, 19.554907], [4.411543, 1.155137, 12.203407], [4.411543, 1.155137, 15.144007], [4.411543, 1.155137, 18.084607], [-1.401276, 10.989836, 12.203407], [-1.401276, 10.989836, 15.144007], [-1.401276, 10.989836, 18.084607], [-1.401276, 10.989836, -0.0], [0.001545, 4.910026, 10.733107], [0.001545, 4.910026, 13.673707], [0.001545, 4.910026, 16.614307], [0.001545, 4.910026, 19.554907], [2.95935, 7.090445, 13.673707], [2.95935, 7.090445, 16.614307], [2.95935, 7.090445, 19.554907]]}, "structure_after_relaxing_A": {"symbols": ["O", "O", "O", "O", "O", "O", "O", "O", "O", "O", "O", "O", "O", "O", "O", "O", "O", "O", "O", "O", "O", "O", "O", "O", "O", "O", "O", "O", "O", "O", "O", "O", "O", "O", "O", "O", "O", "O", "O", "O", "O", "O", "In", "In", "In", "In", "Ga", "Ga", "Ga", "Ga", "Ga", "Ga", "Al", "Al", "Al", "Al", "Ga", "Ga", "Ga", "Ga", "Ga", "Ga", "Ga", "Ga", "Ga", "Ga", "Ga", "Ga", "Ga", "Ga", "O", "O", "O", "O", "O", "O", "O", "O", "O", "O", "O", "O", "O", "O", "O", "O", "O", "O", "O", "O", "O", "O", "O", "O", "O", "O", "O", "O", "O", "O", "O", "O", "O", "O", "O", "O", "O", "O", "O", "O", "O", "O", "Al", "Al", "Al", "Al", "Al", "Al", "Al", "Al", "Al", "Al", "Al", "Ga", "Ga", "Ga", "Ga", "Ga", "Ga", "Ga", "Ga", "Ga", "Ga", "Ga", "Ga", "Ga", "Ga", "Ga", "Ga", "Ga"], "cell": [[5.838, 0.0, 0.0], [-2.859369, 12.045265, 0.0], [0.0, 0.0, 21.025207]], "positions": [[0.156901, 1.894308, -0.022392], [0.109991, 1.84346, 3.075081], [0.116045, 1.82715, 6.133204], [0.151908, 1.877807, 9.254084], [2.733523, 1.943041, 3.078214], [2.734775, 1.92973, 6.133204], [2.735312, 1.95051, 9.244672], [0.112203, 6.061874, 0.014396], [0.149935, 6.065351, 3.073228], [0.149248, 6.06958, 6.133204], [0.113269, 6.002527, 9.216092], [2.954447, 6.266878, 3.075006], [2.947449, 6.262261, 6.133204], [2.925126, 6.242225, 9.161561], [0.175646, 9.927896, 0.071618], [0.213069, 9.990822, 3.066631], [0.217657, 9.993503, 6.133204], [0.204758, 9.981974, 9.208038], [2.737836, 10.066011, 3.078219], [2.738168, 10.078665, 6.133204], [2.744455, 10.091576, 9.178656], [1.448818, 11.994009, 1.548356], [1.448721, 11.978391, 4.599903], [1.453206, 11.993079, 7.675593], [1.515846, 3.872508, 1.535567], [1.507021, 3.863717, 4.599903], [1.517246, 3.858865, 7.680991], [1.560604, 3.856704, 10.835336], [4.421737, 4.009482, 1.522459], [4.409213, 4.040103, 4.599903], [4.400939, 4.016171, 7.689972], [-1.168866, 8.044203, 1.496], [-1.200898, 8.090508, 4.599903], [-1.196951, 8.076697, 7.673775], [-1.21151, 7.997014, 10.763937], [1.368144, 8.209848, 1.510227], [1.393173, 8.232829, 4.599903], [1.38514, 8.231529, 7.67346], [-1.386169, 11.945517, 1.567998], [-1.392263, 11.906532, 4.599903], [-1.390664, 11.927735, 7.656566], [-1.363642, 12.021951, 10.681587], [3.03287, 4.126624, -0.020918], [3.02453, 4.125893, 3.059699], [3.017743, 4.115413, 6.133204], [3.029213, 4.123884, 9.253222], [-0.004044, 8.004767, 3.056281], [0.001959, 8.01616, 6.133204], [-0.01891, 7.97177, 9.222345], [1.305071, 1.831006, 1.545187], [1.304704, 1.792245, 4.599903], [1.30311, 1.816707, 7.676025], [1.556847, 10.132086, 1.570534], [1.579164, 10.138457, 4.599903], [1.576609, 10.139894, 7.663866], [1.562085, 10.132113, 10.676759], [4.3639, 1.022348, 0.052717], [4.326446, 0.968929, 3.08078], [4.330613, 0.953373, 6.133204], [4.358643, 0.994258, 9.193838], [-1.446661, 10.893958, 3.073025], [-1.44043, 10.889695, 6.133204], [-1.43739, 10.927383, 9.195565], [0.070795, 5.04046, 1.541356], [0.070753, 5.041457, 4.599903], [0.066767, 5.021713, 7.659353], [2.996469, 7.300007, 1.553736], [2.994123, 7.278145, 4.599903], [2.988431, 7.284201, 7.657552], [2.971198, 7.186242, 10.73086], [0.22677, 1.894342, 12.195083], [0.235511, 1.975868, 15.144007], [0.234647, 1.915868, 18.075664], [2.785245, 2.101657, 12.202009], [2.788943, 2.141095, 15.144007], [2.781587, 2.116389, 18.083146], [2.732519, 1.958669, -0.005605], [0.106228, 6.063722, 12.207112], [0.075136, 6.007891, 15.144007], [0.103352, 6.058446, 18.057895], [2.885704, 6.011174, 12.163953], [2.885725, 5.98864, 15.144007], [2.892319, 6.018638, 18.1175], [2.922464, 6.228145, 0.076505], [0.166903, 9.920386, 12.159041], [0.145786, 9.901797, 15.144007], [0.150152, 9.905438, 18.076073], [2.782663, 10.091632, 12.121544], [2.822203, 10.083708, 15.144007], [2.821855, 10.060772, 18.098076], [2.773173, 10.075303, 0.112942], [4.309752, -0.039126, 10.71237], [4.326476, 0.049554, 13.675557], [4.32932, 0.059122, 16.614307], [4.311978, 0.013309, 19.553075], [1.61641, 3.905794, 13.672074], [1.619408, 3.908327, 16.614307], [1.560975, 3.873117, 19.435709], [4.289227, 4.050361, 10.920276], [4.185504, 4.082651, 13.701711], [4.184852, 4.063749, 16.614307], [4.303264, 4.054754, 19.357477], [-1.223664, 7.942133, 13.673945], [-1.222466, 7.927477, 16.614307], [-1.18652, 7.991143, 19.560356], [1.372721, 8.178777, 10.7484], [1.342777, 8.089389, 13.673668], [1.33482, 8.076292, 16.614307], [1.341892, 8.121027, 19.563662], [1.524226, 0.012606, 13.653495], [1.529832, 0.044145, 16.614307], [1.49475, -0.027135, 19.585404], [2.988849, 4.091263, 12.257874], [2.99156, 4.107048, 15.144007], [2.988645, 4.105009, 18.034582], [-0.015705, 7.952164, 12.216746], [-0.037583, 7.900254, 15.144007], [-0.025435, 7.936861, 18.070004], [-2.4e-05, 7.97472, 0.012283], [1.377552, 1.858039, 10.713922], [1.414756, 1.909502, 13.661528], [1.422855, 1.943523, 16.614307], [1.382024, 1.866211, 19.55072], [1.578818, 10.141291, 13.651346], [1.568611, 10.133006, 16.614307], [1.579777, 10.132493, 19.590962], [4.393758, 1.097906, 12.168451], [4.411543, 1.155137, 15.144007], [4.399062, 1.138012, 18.095974], [-1.416896, 10.954854, 12.174712], [-1.401276, 10.989836, 15.144007], [-1.404725, 10.973772, 18.079569], [-1.42291, 10.925252, 0.04606], [0.038718, 4.955326, 10.748877], [0.00274, 4.928986, 13.660621], [0.001545, 4.910026, 16.614307], [0.0434, 4.978694, 19.528856], [2.963256, 7.088266, 13.663444], [2.95935, 7.090445, 16.614307], [2.987738, 7.190548, 19.549055]]}}, "run_times": ["r²SCAN relaxation of a strained layer in the DFT code, 2 runs (20 atoms): 27 to 59 s each on 16 vCPUs (AMD EPYC).", "r²SCAN bands and permittivity of a strained layer in the DFT code, 2 runs (20 atoms): 86 to 145 s each on 16 vCPUs (AMD EPYC, Intel Xeon).", "r²SCAN, HSE06, dielectric-dependent hybrid and spin–orbit levels of a strained layer in the DFT code, 2 runs (20 atoms): 65 to 95 s each on 16 vCPUs (AMD EPYC).", "r²SCAN relaxation of the superlattice (140 atoms): 119 s on 16 vCPUs (Intel Xeon)."]}